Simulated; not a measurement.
{"molecule": "VH(vinyl)3", "what": "The cross section and rate for the ionisation of hydridotrivinylvanadium by electrons, with its polarisability, in the gas", "formula": "C6H10V", "ligands": {"vinyl": "vinyl"}, "about": "Each species is calculated as one molecule in vacuum, in its lowest form found. Molecules are chosen to fill series, and some have never been made.", "note": "VH(vinyl)3 has 2 further V–C contacts at a bonding distance (2.23, 2.31 Å) and 2 further V–H contacts at a bonding distance (1.90, 2.03 Å).", "series": ["The ions of MH(vinyl)3, in the gas", "The ions of VHX3, in the gas", "The ions of VH₄₋ₙ(vinyl)ₙ, in the gas"], "method": {"structure": "The lowest form found of the neutral, a doublet, from starts that the learned potential OrbMol-v2 proposed. It was relaxed in ωB97X-D3(BJ), in PySCF.", "cross_section": "The binary-encounter-Bethe (BEB) model of Kim and Rudd (Phys. Rev. A 50, 3954), a formula with no fitted constant, on the binding and kinetic energies of Hartree–Fock orbitals from PySCF 2.15.1. Those are in def2-TZVP. The level with the largest share (43%) of the orbital that ωB97X-D3(BJ)'s ion lacks is moved to ωB97M-V's vertical ionisation energy, as is any that lies above that, and the others keep Hartree–Fock's energies, which are often too deep. The rates depend strongly on those levels, so they're rougher than the peak. It's the total over all the ions that a collision gives, but leaves out excitation followed by autoionisation. Orbitals of like energies are listed together. Atoms beyond Ne have that basis uncontracted, and SBKJC core potentials, after Huo and Kim (Chem. Phys. Lett. 319, 576). Ionisation from those cores is left out.", "on_G₀W₀'s_levels": "The same sum, on ωB97X-D3(BJ)'s orbitals in that basis, with their binding energies from PySCF's G₀W₀ (density-fitted, by analytic continuation), and with no level moved. Each estimates a band of the photoelectron spectrum, without spin–orbit coupling, though beyond about 20 eV a real band often breaks up into satellites. Levels that DFT puts deeper than 40 eV only keep DFT's energies, and are marked so. A level's make-up is Löwdin's, in the free atoms' orbitals. Each spin has levels of its own, which only roughly stand for the ion's multiplets.", "dipole_and_polarisability": "ωB97M-V without its VV10 term, in PySCF, with all electrons in x2c-TZVPPall and diffuse functions. The polarisability is the electronic part alone, from the dipole in small static fields."}, "checks_against_measurements": ["On 1 measured peak cross section of a transition metal's compound, BEB on Hartree–Fock's levels is off by 0.30 Å² (2.0%), but that is too few to judge. BEB on G₀W₀'s levels is off by 9.7%.", "The rates, and the cross sections away from the peak, aren't checked.", "On 23 measured first photoelectron bands of transition metals' compounds (mostly closed shells), G₀W₀ is off by a mean of 0.25 eV (2.6%) and at most 0.7 eV, which passes the limit of 5% that was set beforehand. Their deeper levels aren't checked.", "On 16 measured polarisabilities (of hydrides, halides, three metallocenes and OsO4), ωB97M-V is off by a mean of 0.31 Å³ (3.6%), which passes the limit of 6% that was set beforehand, as do its trends. It had no case like this one, so this counts as unchecked."], "vertical_ionisation_energy_eV": {"ωB97M-V": 7.16, "PBE0-D3(BJ)": 7.06, "r²SCAN-D4": 6.8, "B2GP-PLYP-D3(BJ)": 6.53, "CCSD(T)": 6.87}, "Hartree–Fock_orbitals_[binding_eV,kinetic_eV,electrons]": [[9.7, 27.2, 1], [9.8, 32.9, 1], [10.5, 41.1, 1], [10.7, 33.0, 2], [10.8, 37.4, 2], [11.2, 33.3, 2], [11.2, 43.3, 2], [11.4, 31.1, 1], [12.0, 65.3, 1], [12.3, 26.8, 1], [14.4, 91.4, 1, "moved to the ionisation energy"], [14.6, 33.3, 1], [14.7, 57.6, 1], [15.6, 31.7, 2], [16.2, 29.0, 4], [17.7, 30.7, 2], [18.1, 27.7, 2], [20.2, 33.6, 2], [21.4, 33.6, 4], [27.1, 40.8, 2], [28.7, 41.7, 4], [54.1, 74.6, 2], [55.6, 74.4, 1], [58.3, 75.1, 2], [59.4, 75.2, 1], [87.8, 41.2, 1], [91.1, 41.3, 1], [305.5, 435.9, 12]], "BEB_cross_section_Å²": {"8 eV": 0.0542, "10 eV": 0.226, "12 eV": 1.17, "15 eV": 3.44, "20 eV": 7.26, "30 eV": 13.0, "50 eV": 17.7, "70 eV": 18.7, "100 eV": 18.2, "200 eV": 14.5, "500 eV": 8.58, "1000 eV": 5.21}, "its_peak": {"eV": 74, "Å²": 18.7}, "BEB_rate_coefficient_for_Maxwellian_electrons_m³_per_s": {"kT = 2 eV": {"value": 6.5e-16, "with_the_methods'_highest_and_lowest_ionisation_energies": [6.5e-16, 7.6e-16]}, "kT = 3 eV": {"value": 4.7e-15, "with_the_methods'_highest_and_lowest_ionisation_energies": [4.7e-15, 5e-15]}, "kT = 5 eV": {"value": 2.8e-14, "with_the_methods'_highest_and_lowest_ionisation_energies": [2.8e-14, 2.8e-14]}, "kT = 10 eV": {"value": 1.3e-13, "with_the_methods'_highest_and_lowest_ionisation_energies": [1.3e-13, 1.4e-13]}}, "on_G₀W₀'s_levels": {"G₀W₀_levels_[binding_eV,kinetic_eV,electrons,make-up]": [[7.5, 91.8, 1, "55% V 3d, 42% C 2p"], [9.4, 30.9, 1, "89% C 2p"], [9.5, 57.0, 2, "42% V 3d, 34% C 2p"], [9.6, 44.7, 2, "60% C 2p"], [9.8, 47.2, 1, "68% C 2p, 24% V 3d"], [10.1, 44.0, 2, "56% C 2p"], [10.4, 29.5, 1, "42% C 2p, 41% H 1s"], [10.4, 38.3, 1, "41% C 2p, 31% H 1s"], [11.0, 31.3, 2, "87% C 2p"], [11.0, 42.7, 1, "72% C 2p, 24% V 3d"], [11.1, 36.0, 1, "81% C 2p"], [13.3, 34.0, 2, "65% C 2p, 28% H 1s"], [14.4, 32.0, 2, "58% C 2p, 35% H 1s"], [14.8, 29.7, 4, "62% C 2p, 29% H 1s"], [16.2, 30.3, 2, "66% C 2p, 27% H 1s"], [16.5, 28.7, 2, "64% C 2p, 27% H 1s"], [18.0, 34.4, 1, "32% H 1s, 32% C 2s"], [18.0, 34.6, 1, "32% C 2s, 32% H 1s"], [19.2, 34.6, 4, "32% C 2p, 32% H 1s"], [23.2, 41.5, 2, "66% C 2s"], [24.6, 42.5, 4, "64% C 2s"], [47.5, 73.8, 2, "98% V 3p", "DFT's"], [49.0, 74.0, 4, "98% V 3p", "DFT's"], [76.1, 40.8, 2, "95% V 3s", "DFT's"], [279.7, 435.5, 12, "99% C 1s", "DFT's"]], "BEB_cross_section_Å²": {"8 eV": 0.03, "10 eV": 0.315, "12 eV": 1.75, "15 eV": 4.3, "20 eV": 8.81, "30 eV": 15.2, "50 eV": 20.1, "70 eV": 21.1, "100 eV": 20.4, "200 eV": 16.2, "500 eV": 9.5, "1000 eV": 5.76}, "its_peak": {"eV": 72, "Å²": 21.1}, "BEB_rate_coefficient_for_Maxwellian_electrons_m³_per_s": {"kT = 2 eV": 8.5e-16, "kT = 3 eV": 5.9e-15, "kT = 5 eV": 3.4e-14, "kT = 10 eV": 1.6e-13}, "agreement": "Its first level, at 7.48 eV, is 4% above ωB97M-V's vertical ionisation energy. Its peak is 13% above that on Hartree–Fock's levels, and its rate at kT = 3 eV is 27% above theirs."}, "in_ωB97M-V": {"dipole_moment_D": 2.07, "mean_polarisability_Å³": 16.8}, "atoms_in_ωB97X-D3(BJ)_Å": "V 0.000 0.000 0.000; H -1.520 -0.537 -0.192; C 0.716 -2.056 -0.479; C 1.477 -1.276 0.281; H -0.279 -1.658 -0.881; H 0.840 -3.097 -0.798; H 2.427 -1.547 0.745; C 0.331 1.756 1.460; C -0.850 1.150 1.358; H 1.209 1.380 0.863; H 0.618 2.628 2.059; H -1.762 1.444 1.878; C 1.106 0.669 -2.736; C 0.214 0.926 -1.766; H 1.140 1.245 -3.671; H 1.851 -0.131 -2.642; H -0.497 1.754 -1.935", "run_times": ["ωB97X-D3(BJ) relaxations of a neutral species, with its vibrations, and its single points in four functionals and with spin–orbit coupling, and its ions at that structure, its Hartree–Fock orbitals and its dipole in small fields, in PySCF (17 atoms): 1,496 s on 8 vCPUs (AMD EPYC).", "ωB97X-D3(BJ) single points of a neutral and its cation, with the neutral's Hartree–Fock orbitals and G0W0 levels, in PySCF (17 atoms): 221 s on 8 vCPUs (AMD EPYC)."]}